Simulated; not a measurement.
{"material": "amorphous SiO₂/largely crystalline HfO₂ with an oxide layer of 75% Lu and 25% Gd", "family": "dipole layers between amorphous silica and largely crystalline hafnia", "design": {"dopant": "Lu", "codopant": "Gd", "share": 25}, "added_cations_1e14_per_cm2": {"Gd": 1.81, "Lu": 5.44}, "method": "Learned potentials made this structure. NEP89 quenched the two films, and PET-MAD relaxed them, and then, with every mass set to 25 u, melted the middle of the stack at 5000 K, held it at 3200 K for 4.5 ps, cooled it to 1400 K in 9 ps and then to 100 K, and relaxed it. r²SCAN in VASP at 420 eV (PAW, Γ point, dipole correction) then relaxed it for up to 12 steps, towards 0.12 eV/Å. Atoms tagged 0 stayed where the potentials put them, and those tagged 2 moved as one body. A threshold shift is the vacuum step of a blank, which is the same stack with a layer of HfO₂, less this stack's. The learned potential is poor for open 4f shells, so it melted Y in place of Gd, and only the DFT relaxation tells the two apart. There Gd is trivalent, with its 4f electrons held in the core, so their levels are left out of the gap. Our DFT code has no PAW file of Eu, Gd or Yb with 4f in the core, so VASP calculated these cells. The undoped ones are our DFT code's.", "check_against_measurements": "This method missed its check: for six elements, differences between mean shifts were 0.32 V off, where 0.25 was allowed and predicting no change gives 0.44. That supports a large change's direction, and not its size. The other quantities are unchecked. Measured with Gd alone, in other stacks: about −0.35 V from a cap of unknown dose, though +0.11 V without the gate's silicon overlayer (Caraveo-Frescas et al., Applied Physics Letters, 2012). No measured shift was compared for Lu.", "limits": "There is no silicon channel, gate metal or fixed charge, and the layer was put at the interface by hand. The potentials have no explicit long-range electrostatics. PET-MAD's energies favour large dipoles more than r²SCAN's do, so it probably exaggerates differences between layers. The slab's free faces can set its gap. The melt's height is fixed by an assumed volume for each oxide, which the added thickness mostly repeats.", "note": "This is one small glass. Its step scatters from glass to glass by 0.6 to 1.2 V, depending on the layer, so only the mean of many is a prediction. A state's shares are of its weight inside VASP's PAW spheres, and another division would give other shares.", "zero_of_the_shifts": "The blank only adds HfO₂ to HfO₂, which should shift nothing, yet its vacuum step lies 0.26 ± 0.05 V from that of the stack with no layer, for an unknown cause. So the zero of these shifts is unsure by about that much, and those from the blank were mostly more negative than the measured ones.", "threshold_shift_of_all_cells_V": {"mean": -0.373, "standard_error": 0.072, "cells": 128, "mean_from_the_stack_with_no_layer": -0.108}, "r2SCAN": {"vacuum_step_hafnia_less_silica_eV": -2.798, "slab_gap_eV": 3.238, "highest_filled_state_shares": {"O": 0.92, "Si": 0.01, "Hf": 0.0, "Lu": 0.07, "Gd": 0.0}, "lowest_empty_state_shares": {"O": 0.15, "Si": 0.0, "Hf": 0.85, "Lu": 0.0, "Gd": 0.0}, "threshold_shift_V": 0.902, "largest_force_left_eV_per_angstrom": 0.52, "dopants": {"Gd": {"effective_coordination_number": 5.31, "oxygen_bond_angstrom": 2.267, "share_of_its_oxygens_on_Si": 0.27, "share_of_its_oxygens_on_Hf": 0.73}, "Lu": {"effective_coordination_number": 4.92, "oxygen_bond_angstrom": 2.169, "share_of_its_oxygens_on_Si": 0.61, "share_of_its_oxygens_on_Hf": 0.48}}, "Si_O_Si_bridges": 38, "oxygens_on_one_Si": 20, "O_O_bonds": 0}, "structure_from_the_learned_potentials": {"cell_angstrom": [10.5, 10.5, 29.0], "elements": "O O O O Si Si O Si Si Si Si O O Si O O O O Si O O O Si O O O Si Si O Si Si Si Si O O O O Si O O O Si O Si O O O O Si O O O O O O Si Si O Si O O O O O Si O O O O Si O O Hf O O O O O O O O O O O O O O Hf O Hf O Hf O O Hf O O O O O Hf Hf O Hf O O O O O Hf O Hf Hf Hf O Hf O Hf O Hf O O O O O O Hf Hf Hf O Hf O O O Hf Hf Hf O O O O Hf Hf O O Lu O O O Lu Lu Lu O O O Gd Lu Lu O O O O O Gd", "tags": "11100110101111110100100100100100010101110111101110000011010011101010010111211112112221122211221212112121222222211222121212121112221211212112111211111111111111111111", "positions_angstrom": [[1.659, 3.242, 10.784], [2.61, 7.671, 12.679], [2.596, 5.112, 13.113], [1.158, 9.436, 7.277], [10.282, 9.322, 8.083], [6.946, 7.58, 12.043], [2.427, 1.305, 12.722], [3.871, 9.848, 6.591], [1.91, 3.948, 16.736], [7.702, 5.45, 6.542], [4.371, 0.026, 9.376], [4.744, 6.928, 15.92], [1.272, 5.889, 10.982], [1.727, 6.323, 12.51], [5.473, 3.043, 19.598], [2.57, 5.271, 16.038], [6.388, 6.367, 6.343], [0.192, 1.077, 11.298], [8.786, 3.986, 8.935], [4.925, 8.612, 6.421], [10.262, 4.44, 9.371], [4.45, 1.598, 8.912], [5.206, 7.167, 7.104], [8.451, 10.259, 10.786], [5.641, 7.363, 8.669], [8.546, 9.056, 5.503], [0.144, 6.951, 17.518], [4.771, 2.083, 7.399], [7.656, 3.997, 5.808], [1.268, 4.635, 9.978], [1.164, 9.407, 5.665], [3.706, 4.853, 7.999], [9.131, 0.048, 5.906], [4.963, 4.92, 9.087], [3.899, 6.18, 7.064], [7.899, 3.496, 10.248], [9.299, 10.493, 7.536], [7.145, 2.906, 11.575], [5.991, 10.138, 9.486], [1.481, 7.88, 17.309], [9.624, 7.906, 7.622], [10.039, 10.115, 11.025], [4.308, 6.479, 11.011], [6.831, 10.371, 10.855], [8.177, 2.747, 12.84], [0.422, 7.996, 5.257], [3.701, 10.217, 10.767], [6.794, 6.551, 10.784], [5.412, 6.311, 9.885], [3.931, 3.467, 7.167], [6.352, 2.299, 7.267], [4.395, 0.877, 6.356], [0.125, 0.099, 5.199], [2.744, 9.601, 5.406], [0.408, 0.492, 14.929], [1.27, 2.175, 11.962], [9.46, 7.758, 5.987], [10.487, 9.25, 12.367], [7.792, 2.586, 6.613], [8.871, 6.288, 5.766], [6.229, 7.009, 13.412], [1.853, 4.346, 18.369], [6.394, 9.12, 11.839], [8.246, 1.367, 5.624], [9.826, 7.974, 13.251], [8.867, 2.793, 7.824], [9.453, 4.179, 18.762], [2.251, 5.004, 8.698], [7.91, 5.144, 8.148], [4.2, 5.429, 16.132], [3.472, 9.816, 8.179], [0.091, 9.433, 9.665], [7.286, 4.217, 19.513], [6.35, 9.215, 16.075], [1.403, 9.522, 23.798], [8.324, 9.611, 20.159], [4.966, 4.518, 15.018], [7.908, 5.284, 15.41], [8.201, 5.968, 20.229], [6.645, 6.023, 23.801], [0.346, 9.89, 19.051], [5.614, 5.593, 19.924], [1.717, 7.771, 21.981], [9.461, 9.526, 23.748], [9.457, 6.031, 23.755], [0.509, 3.289, 16.294], [6.673, 0.948, 18.139], [5.498, 0.774, 23.369], [4.248, 4.281, 21.788], [8.09, 6.027, 22.279], [4.111, 0.932, 18.679], [5.404, 7.642, 19.769], [4.248, 0.774, 21.783], [6.973, 4.276, 21.985], [9.104, 4.19, 16.678], [6.972, 0.775, 21.985], [2.81, 6.103, 20.172], [4.204, 6.034, 23.746], [4.476, 4.765, 17.637], [9.065, 0.441, 17.343], [5.502, 4.275, 23.372], [2.113, 0.736, 19.073], [6.972, 7.775, 21.987], [3.945, 4.435, 19.593], [1.721, 0.774, 21.981], [9.5, 0.775, 21.795], [9.459, 2.525, 23.75], [6.646, 9.525, 23.801], [1.718, 4.278, 21.975], [2.836, 9.523, 22.265], [4.204, 9.526, 23.738], [5.722, 0.869, 19.877], [9.227, 0.707, 19.327], [0.255, 0.773, 23.376], [9.499, 4.278, 21.796], [5.497, 7.774, 23.373], [8.001, 2.337, 20.165], [0.256, 4.274, 23.376], [8.565, 2.605, 15.529], [0.253, 7.772, 23.379], [9.344, 8.249, 14.78], [1.402, 6.02, 23.799], [0.372, 1.97, 19.463], [1.402, 2.527, 23.792], [7.182, 3.886, 17.595], [5.665, 9.504, 20.298], [9.501, 1.679, 14.054], [2.838, 6.025, 22.268], [8.088, 9.525, 22.277], [4.205, 2.526, 23.737], [7.332, 0.45, 16.116], [6.646, 2.525, 23.796], [10.398, 5.735, 16.591], [0.25, 6.736, 19.185], [8.09, 2.525, 22.275], [2.08, 7.864, 19.351], [2.837, 2.526, 22.263], [2.646, 9.584, 20.171], [3.431, 10.059, 14.69], [9.5, 7.772, 21.795], [3.898, 7.929, 18.487], [0.574, 3.887, 19.837], [8.768, 7.756, 19.492], [4.247, 7.774, 21.785], [0.32, 6.713, 13.263], [6.834, 3.596, 14.453], [0.492, 2.796, 13.233], [8.203, 0.217, 14.369], [9.355, 7.962, 17.504], [3.013, 9.665, 12.587], [7.348, 7.376, 15.267], [0.155, 9.723, 16.619], [6.529, 1.401, 11.344], [5.998, 1.82, 15.496], [3.01, 2.74, 16.515], [5.153, 2.59, 17.284], [4.594, 5.511, 12.816], [2.294, 1.344, 14.967], [2.063, 0.17, 17.163], [2.68, 2.763, 20.156], [8.518, 7.603, 12.376], [6.033, 3.876, 12.328], [6.996, 7.672, 18.652], [4.166, 8.958, 16.403]]}, "structure_after_r2SCAN": {"cell_angstrom": [10.5, 10.5, 29.0], "elements": "O O O O Si Si O Si Si Si Si O O Si O O O O Si O O O Si O O O Si Si O Si Si Si Si O O O O Si O O O Si O Si O O O O Si O O O O O O Si Si O Si O O O O O Si O O O O Si O O Hf O O O O O O O O O O O O O O Hf O Hf O Hf O O Hf O O O O O Hf Hf O Hf O O O O O Hf O Hf Hf Hf O Hf O Hf O Hf O O O O O O Hf Hf Hf O Hf O O O Hf Hf Hf O O O O Hf Hf O O Lu O O O Lu Lu Lu O O O Gd Lu Lu O O O O O Gd", "tags": "11100110101111110100100100100100010101110111101110000011010011101010010111211112112221122211221212112121222222211222121212121112221211212112111211111111111111111111", "positions_angstrom": [[1.648, 3.254, 10.732], [2.366, 7.814, 12.526], [2.473, 5.24, 13.015], [1.158, 9.436, 7.277], [10.282, 9.322, 8.083], [6.762, 7.654, 12.062], [2.338, 1.211, 12.561], [3.871, 9.848, 6.591], [1.567, 4.099, 16.416], [7.702, 5.45, 6.542], [4.377, 0.029, 9.33], [4.428, 7.07, 15.752], [1.168, 5.937, 10.888], [1.567, 6.415, 12.401], [5.158, 3.188, 19.34], [2.264, 5.427, 15.771], [6.388, 6.367, 6.343], [0.035, 1.152, 11.249], [8.786, 3.986, 8.935], [4.925, 8.612, 6.421], [10.251, 4.423, 9.353], [4.45, 1.598, 8.912], [5.206, 7.167, 7.104], [8.372, 10.262, 10.678], [5.641, 7.363, 8.669], [8.546, 9.056, 5.503], [-0.148, 7.102, 17.317], [4.771, 2.083, 7.399], [7.656, 3.997, 5.808], [1.245, 4.648, 9.933], [1.164, 9.407, 5.665], [3.706, 4.853, 7.999], [9.131, 0.048, 5.906], [4.948, 4.927, 9.115], [3.899, 6.18, 7.064], [7.853, 3.524, 10.206], [9.299, 10.493, 7.536], [7.046, 2.967, 11.492], [5.984, 10.137, 9.406], [1.168, 8.05, 17.138], [9.624, 7.906, 7.622], [9.944, 10.167, 10.96], [4.268, 6.587, 10.96], [6.774, 10.421, 10.783], [8.071, 2.914, 12.776], [0.422, 7.996, 5.257], [3.756, 10.232, 10.737], [6.772, 6.613, 10.818], [5.404, 6.33, 9.874], [3.931, 3.467, 7.167], [6.352, 2.299, 7.267], [4.395, 0.877, 6.356], [0.125, 0.099, 5.199], [2.744, 9.601, 5.406], [0.23, 0.621, 14.765], [1.213, 2.16, 11.858], [9.46, 7.758, 5.987], [10.285, 9.27, 12.279], [7.792, 2.586, 6.613], [8.871, 6.288, 5.766], [5.927, 7.1, 13.356], [1.498, 4.44, 18.062], [6.308, 9.204, 11.809], [8.246, 1.367, 5.624], [9.763, 8.068, 13.252], [8.867, 2.793, 7.824], [9.12, 4.332, 18.561], [2.251, 5.004, 8.698], [7.91, 5.144, 8.148], [3.892, 5.577, 15.912], [3.472, 9.816, 8.179], [0.087, 9.468, 9.661], [6.954, 4.361, 19.271], [6.308, 9.325, 15.768], [1.048, 9.682, 23.527], [7.99, 9.777, 19.918], [4.733, 4.63, 14.87], [7.696, 5.45, 15.217], [7.848, 6.138, 19.975], [6.29, 6.183, 23.53], [0.034, 10.037, 18.888], [5.283, 5.748, 19.695], [1.362, 7.931, 21.71], [9.106, 9.686, 23.477], [9.102, 6.19, 23.484], [0.16, 3.437, 15.96], [6.316, 1.054, 17.81], [5.143, 0.934, 23.098], [3.893, 4.441, 21.517], [7.735, 6.187, 22.008], [3.798, 1.073, 18.449], [5.111, 7.8, 19.606], [3.892, 0.934, 21.512], [6.618, 4.436, 21.714], [8.812, 4.343, 16.497], [6.617, 0.935, 21.714], [2.426, 6.199, 19.925], [3.848, 6.194, 23.475], [4.134, 4.914, 17.416], [8.8, 0.566, 17.146], [5.146, 4.435, 23.101], [1.802, 0.91, 18.862], [6.616, 7.935, 21.716], [3.643, 4.583, 19.34], [1.366, 0.934, 21.71], [9.145, 0.935, 21.524], [9.104, 2.685, 23.478], [6.291, 9.685, 23.53], [1.363, 4.437, 21.704], [2.48, 9.683, 21.994], [3.849, 9.686, 23.467], [5.434, 1.01, 19.56], [8.99, 0.846, 19.125], [-0.1, 0.933, 23.105], [9.144, 4.437, 21.525], [5.142, 7.934, 23.102], [7.648, 2.465, 19.904], [-0.099, 4.434, 23.105], [8.252, 2.732, 15.424], [-0.102, 7.932, 23.108], [9.481, 8.429, 14.809], [1.047, 6.18, 23.528], [0.064, 2.157, 19.236], [1.047, 2.687, 23.521], [6.858, 4.066, 17.362], [5.328, 9.678, 20.111], [9.394, 1.929, 13.986], [2.483, 6.185, 21.996], [7.733, 9.685, 22.006], [3.85, 2.686, 23.466], [7.144, 0.633, 15.84], [6.291, 2.685, 23.525], [10.137, 5.842, 16.44], [-0.067, 6.882, 18.986], [7.735, 2.685, 22.004], [1.768, 8.019, 19.13], [2.482, 2.686, 21.992], [2.326, 9.737, 19.938], [3.323, 10.181, 14.646], [9.145, 7.932, 21.524], [3.607, 8.058, 18.344], [0.283, 4.083, 19.561], [8.43, 7.924, 19.255], [3.892, 7.933, 21.514], [0.121, 6.72, 13.133], [6.625, 3.756, 14.296], [0.53, 2.82, 13.174], [8.15, 0.398, 14.182], [9.027, 8.071, 17.294], [3.176, 9.678, 12.561], [7.348, 7.559, 15.007], [-0.114, 9.854, 16.375], [6.475, 1.445, 11.292], [5.768, 1.952, 15.186], [2.684, 2.909, 16.195], [4.83, 2.731, 16.972], [4.44, 5.557, 12.715], [2.116, 1.394, 14.776], [1.7, 0.397, 16.987], [2.37, 2.926, 19.911], [8.229, 7.692, 12.788], [5.892, 3.936, 12.195], [6.653, 7.894, 18.444], [4.156, 9.101, 16.305]]}, "run_times": ["melt and quench of 2 cells with the learned potential PET-MAD, 64 runs (164 atoms): 4,223 to 5,994 s each on 4 vCPUs (AMD EPYC).", "r²SCAN relaxation in VASP, 128 runs (164 atoms): 2,207 to 19,687 s each on 16 vCPUs (AMD EPYC, Intel Xeon).", "HSE06 single point in VASP, 4 runs (164 atoms): 1,446 to 2,193 s each on 16 vCPUs (AMD EPYC)."]}